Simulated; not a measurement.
{"material": "amorphous Zr₄₁Si₃₃Hf₂₆ oxide", "nominal_atomic_percent": {"Hf": 8.67, "O": 66.67, "Si": 11.0, "Zr": 13.67}, "how_its_cells_were_made": "The learned potential PET-MAD-S 1.6 cooled 6 melts of about 100 atoms (starting temperature 4100 to 4400 K) at 90 to 97 K/ps, with its pressure corrected to DFT's, to 45% of their starting temperature, and then to 300 K in a few ps. VASP, in r²SCAN+rVV10 without spin, then relaxed each glass's atoms and volume at 0 K. Springs kept the hot anions from pairing. So fast a quench leaves more disorder than a real glass has, and the composition may really crystallise or unmix.", "cell": "Number 1 of 6. One cell's values scatter about the glass's.", "atoms_in_the_cell": {"Hf": 9, "O": 68, "Si": 11, "Zr": 14}, "structure": {"method": "A learned potential's quench, last relaxed in r²SCAN+rVV10 by our DFT code.", "cubic_cell_side_angstrom": 10.928, "positions_angstrom": {"Hf": [[3.84, 7.93, 9.05], [1.99, 10.62, 1.83], [9.83, 10.69, 3.48], [1.06, 2.72, 2.89], [7.25, 8.33, 8.6], [10.32, 1.42, 10.93], [0.26, 3.76, 8.02], [4.21, 2.94, 4.19], [0.99, 8.47, 4.73]], "O": [[2.11, 9.96, 5.66], [6.01, 2.19, 4.85], [4.88, 4.99, 8.19], [8.71, 5.54, 0.55], [9.62, 7.96, 0.6], [5.05, 3.08, 10.59], [3.73, 1.81, 5.85], [0.69, 3.35, 0.96], [8.5, 1.14, 9.27], [7.84, 7.08, 6.54], [5.99, 8.08, 4.66], [5.07, 10.42, 4.72], [0.39, 4.88, 9.67], [10.88, 2.29, 9.29], [10.05, 0.18, 6.03], [3.56, 6.91, 10.83], [7.73, 6.51, 9.17], [2.86, 1.58, 2.68], [10.3, 6.31, 2.48], [5.86, 0.65, 10.65], [6.93, 10.12, 7.5], [6.16, 5.63, 0.18], [7.67, 1.39, 6.47], [8.66, 1.47, 3.58], [8.94, 10.18, 1.82], [7.68, 9.4, 10.5], [1.46, 7.69, 9.77], [2.22, 4.0, 7.83], [9.75, 2.92, 6.11], [2.93, 8.06, 4.23], [0.17, 0.98, 1.93], [3.52, 9.78, 9.87], [6.39, 1.48, 2.16], [5.53, 2.18, 8.03], [0.84, 9.96, 3.34], [4.25, 10.44, 7.16], [2.43, 3.95, 3.9], [2.83, 4.19, 10.58], [8.62, 2.16, 0.91], [2.69, 8.25, 7.51], [1.02, 6.32, 4.4], [5.64, 8.32, 9.89], [9.3, 9.05, 8.24], [9.88, 8.73, 4.28], [4.03, 6.11, 2.48], [10.67, 4.0, 3.69], [1.42, 5.94, 0.93], [10.21, 10.36, 10.52], [7.68, 9.88, 4.25], [7.93, 7.19, 2.6], [7.65, 3.63, 3.13], [9.34, 5.95, 4.9], [9.92, 5.29, 7.42], [5.99, 9.32, 2.27], [1.94, 8.65, 1.27], [4.61, 3.5, 2.23], [1.68, 0.54, 10.92], [3.05, 1.34, 8.83], [0.37, 1.46, 4.33], [7.5, 4.64, 6.23], [4.8, 4.64, 4.98], [5.4, 7.75, 7.53], [7.65, 3.95, 9.64], [3.9, 6.63, 5.96], [0.24, 7.95, 6.5], [1.36, 10.44, 8.45], [0.98, 1.96, 6.84], [3.99, 10.7, 1.35]], "Si": [[2.01, 7.35, 0.35], [10.72, 1.66, 5.81], [7.84, 2.22, 2.33], [10.61, 5.57, 3.86], [8.76, 5.7, 6.46], [1.25, 4.57, 0.03], [2.43, 0.04, 9.59], [9.1, 9.48, 0.38], [6.12, 9.54, 3.85], [7.57, 5.4, 10.33], [9.08, 6.75, 1.54]], "Zr": [[3.79, 3.38, 8.79], [6.81, 2.18, 9.6], [5.58, 9.74, 0.38], [3.16, 5.94, 4.2], [8.72, 0.04, 7.64], [4.69, 1.72, 1.22], [0.46, 8.59, 8.26], [7.88, 2.93, 5.04], [2.51, 0.56, 6.8], [5.69, 0.81, 6.41], [5.6, 5.83, 6.61], [4.45, 5.08, 0.86], [8.12, 7.82, 4.46], [4.0, 8.73, 5.9]]}}, "density": {"method": "The volume that VASP's r²SCAN+rVV10 gave after the learned potential's quench.", "known_error": "It was 4% from the measured density (root mean square) in 45 oxide glasses and dense films.", "g_per_cm3": 5.45}, "thermal_conductivity": {"method": "Calculated by the harmonic theory of Allen and Feldman, in r²SCAN+rVV10 without spin, by our plane-wave PAW DFT code. That relaxed the cell's atoms again at its volume, to 0.003 eV/Å, and found its force constants by perturbation theory, at 500 eV and Γ. They were interpolated to 4×4×4 wavevectors, with the long-ranged forces of the Born charges. A mode's diffusivity sums its couplings to the others by the heat flux, and we gave that sum's delta function a Gaussian's standard deviation of 1.2 meV, which is four spacings of the lower half of the modes. The modes have Bose–Einstein statistics, and the structure is frozen at every temperature. Anharmonicity, the long free paths of sound waves, any electrons' heat and a film's interfaces are left out.", "known_error": "It usually reads low, and it failed its check on films. For about 55 bulk oxide glasses at room temperature, it gave a median 0.8 of the measured value, and 0.65 to 1.1 for eight in ten. About a quarter of those were measured as diffusivities, which we multiplied by our own heat capacities. For 19 oxide and nitride films the median was 0.8 too, but that range was 0.5 to 1.6, and it predicted the changes between one laboratory's films no better than assuming none. In–Zn and In–Ga–Zn oxides read 0.45 to 0.75, and no oxide of Hf or Zr could be checked. Other temperatures are nearly unchecked, and the cold values can be much lower still, as Si₃N₄'s was at 100 K.", "at_300_k_w_per_m_k": 0.78, "along_x_y_and_z_at_300_k_w_per_m_k": [0.767, 0.782, 0.789], "by_temperature_w_per_m_k": {"100 K": 0.397, "150 K": 0.543, "200 K": 0.648, "250 K": 0.724, "300 K": 0.78, "400 K": 0.852, "500 K": 0.895, "600 K": 0.922}}, "dielectric_response": {"method": "Perturbation theory in r²SCAN+rVV10 by our DFT code, on a shifted 2×2×2 mesh, with the ions' part from the harmonic modes at Γ. One soft mode can dominate that part in a cell.", "known_error": "These weren't themselves checked against measurements. In 356 oxide cells both constants were a median 2% above those of a method in VASP, whose static constant erred by about 25% against measured oxides. That one was 1.6 to 1.8 times too high for five of nine films with much La or Zr, and only 0.4 to 0.6 of the four highest measured constants, those of Nb₂O₅, SrTa₂O₆, LaLuO₃ and a bismuth borate.", "electronic_dielectric_constant": 3.72, "static_dielectric_constant": 14.1, "mean_born_charges_e": {"Hf": 4.94, "O": -2.22, "Si": 3.54, "Zr": 4.81}}, "run_times": ["r²SCAN+rVV10 relaxation, perturbation theory with a field and Allen–Feldman sums in our DFT code (102 atoms): 576 s on 16 vCPUs (AMD EPYC)."]}